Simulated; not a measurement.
{"formula": "Hf2FeCo", "space_group": "P4/mmm", "property": "magnetic ground state among collinear orders", "method": {"name": "r²SCAN", "program": "dft", "known_error": "On metals of V to Ni other than oxides and halides in our tests, it told rightly whether a magnet has a net moment or is an antiferromagnet in 82 of 96, made strong magnets' net moments 14% too large on average, and gave moments to 13 of 22 that have no magnetic order. Its competing phases and elements may have used any of our builds. Put on one zero, their energies agreed within 0.13 meV per atom in nine of ten, but about one magnetic run in fifty ended in another state."}, "notes": ["The moments are spins alone, and a site's is that within a sphere whose radius is about 0.4 of its atom's shortest bond.", "The values with spin–orbit coupling rest on a further run, with no atom moved and the spins started along c. All the others leave it out.", "The polarisation is averaged over about 0.1 eV.", "Moments that are too large can reverse the polarisation's sign, as they do in iron.", "r²SCAN puts the magnetic metals Cr, Fe and Co too low in energy beside many of their compounds, so one that has been made can seem unstable, most of all where that element is among its competing phases.", "In our tests r²SCAN made most magnetic metals' net moments too large, a few by over half. A weak moment can be several times too large, and even a large one may not be real."], "caution": "Some of these results are doubtful; see the notes after them.", "values": {"magnetic_order": "ferromagnetic", "kind_of_order_is_decided_in_this_method": true, "net_moment_μB_per_formula_unit": 1.16, "magnetisation_T": 0.22, "site_moments_μB": {"Hf": -0.27, "Fe": 1.16, "Co": 1.28}, "spin_polarisation_at_fermi_level_percent": 55, "with_spin_orbit": {"sizes_of_spin_moments_μB": {"Hf": 0.27, "Fe": 1.17, "Co": 1.28}, "net_spin_moment_μB_per_formula_unit": 1.17}, "without_it_on_the_same_k_points": {"sizes_of_spin_moments_μB": {"Hf": 0.27, "Fe": 1.17, "Co": 1.28}, "net_spin_moment_μB_per_formula_unit": 1.16}, "list_of_orders": [{"order": "parallel spins", "energy_meV_per_magnetic_atom": 0}, {"order": "spins opposed in 1/4 of the Fe–Fe pairs at 3.15 Å, 1/4 of the Co–Co pairs at 3.15 Å and none of the Co–Fe pairs at 3.16 Å", "energy_meV_per_magnetic_atom": 18.7}, {"order": "spins opposed in half of the Fe–Fe pairs at 3.15 Å, half of the Co–Co pairs at 3.15 Å and none of the Co–Fe pairs at 3.16 Å", "energy_meV_per_magnetic_atom": 29}, {"order": "Co opposed to Fe (spins opposed in none of the Fe–Fe pairs at 3.15 Å, none of the Co–Co pairs at 3.15 Å and all of the Co–Fe pairs at 3.16 Å)", "energy_meV_per_magnetic_atom": 39}, {"order": "spins opposed in all of the Fe–Fe pairs at 3.15 Å, all of the Co–Co pairs at 3.15 Å and none of the Co–Fe pairs at 3.16 Å (0.8 μB on Fe)", "energy_meV_per_magnetic_atom": 79}]}, "structure": {"cell": {"a": 3.152, "c": 6.315}, "sites": [["Hf", "2g", 0, 0, 0.2465], ["Fe", "1c", 0.5, 0.5, 0], ["Co", "1d", 0.5, 0.5, 0.5]], "relaxed_in": "r²SCAN", "starting_structure": "a calculated one from the Alexandria database"}, "ground_state": {"method": "r²SCAN", "program": "dft", "energy_above_hull_meV_per_atom": 29}, "notes_on_the_results": {"notes": ["By their coarse meshes of k-points, the list's energies can be several meV off.", "Another structure of this formula, one built by analogy with a form of Hf₂FeRh, in space group Fm-3m, lies 5 meV per atom below the crystal.", "The opposed moments on Hf are too small to count in the order's name, and over 0.5 μB they would make it ferrimagnetic.", "This is the lowest state found from 18 collinear starts. The list's distances and energies, per Fe or Co atom, are from rougher runs with fewer k-points, on the structure relaxed from parallel spins. With the two compared states relaxed and with the full k-points, the best other state of short period (spins opposed in half of the Fe–Fe pairs at 3.15 Å, half of Co–Co at 3.15 Å and none of Co–Fe at 3.16 Å) lies 33 meV per Fe or Co atom higher. An order that turns over less often, as with two layers up and two down, or unevenly, as with one spin in four, lies closer to parallel spins, at +20 meV per Fe or Co atom with the full k-points, but isn't counted as the best other state. The list leaves out further states, from +45 up."]}}